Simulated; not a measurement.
{"formula": "Sc2O2S", "space_group": "P6_3/mmc", "property": "Seebeck coefficient against doping and temperature", "of": {"carriers": "holes"}, "method": {"name": "Boltzmann equation at a constant relaxation time, on HSE06's bands with spin–orbit coupling, as our own script fitted them to its levels and r²SCAN's", "program": "The DFT code and BoltzTraP2 26.3.1", "known_error": "In our only tests with gaps over 1 eV in r²SCAN, on three oxides and TiCoSb, whose gaps reach 2.2 eV, it fell short of all 14 measured coefficients, typically by a third. Our checks add no k-points between the lines that a note describes, so a value can occasionally be off by several times what they show, above all where many bands cross near an edge, as in a supercell."}, "notes": ["Each mass is that of one parabolic band with as many holes and the same conductivity or Seebeck coefficient.", "While one sign of carrier conducts, the coefficient depends on how the relaxation time changes with energy, and not on its length. The second set of values has scattering in proportion to the density of states, which in doped crystals missed measurements by more, nearly always falling short, and sometimes had the wrong sign.", "The highest power factor is sought among the dopings of 10¹⁷ to 10²¹ per cm³ that give the coefficient the carriers' own sign, and leave the Fermi level within 0.5 eV of the gap.", "Doping only moves the Fermi level in the static crystal's bands, which is crude at 10²¹ per cm³. Phonon drag and polarons are left out, and whether the crystal can be so doped or so heated isn't calculated.", "The remaining notes are on the crystal's structure and ground state.", "The gap in r²SCAN is typically 20 to 30% too narrow, by our tests."], "caution": "Some of these results are doubtful; see the notes after them.", "structure": {"cell": {"a": 3.528, "c": 12.543}, "sites": [["Sc", "4f", "1/3", "2/3", 0.1065], ["O", "4f", "1/3", "2/3", 0.5652], ["S", "2b", 0, 0, 0.25]], "relaxed_in": "r²SCAN", "starting_structure": "a measured one from the Crystallography Open Database"}, "values": {"net_doping_per_cm3": [1e+18, 1e+19, 1e+20, 1e+21], "seebeck_coefficient_microvolt_per_K": {"300 K": [563, 368, 192, 63], "600 K": [672, 474, 281, 105], "900 K": [720, 522, 325, 136]}, "seebeck_coefficient_with_scattering_by_density_of_states_microvolt_per_K": {"300 K": [482, 288, 123, 56], "600 K": [608, 411, 226, 91], "900 K": [675, 477, 285, 117]}, "seebeck_coefficient_by_axis_microvolt_per_K": {"a": {"300 K": [565, 370, 194, 63], "600 K": [674, 476, 282, 106], "900 K": [721, 523, 326, 136]}, "c": {"300 K": [524, 328, 147, 44], "600 K": [623, 425, 234, 82], "900 K": [679, 481, 286, 114]}}, "conductivity_over_relaxation_time_1e18_per_ohm_m_s": {"300 K": [0.028, 0.28, 2.7, 27], "600 K": [0.027, 0.27, 2.7, 27], "900 K": [0.027, 0.27, 2.7, 27]}, "conductivity_over_relaxation_time_by_axis_1e18_per_ohm_m_s": {"a": {"300 K": [0.04, 0.4, 3.9, 40], "600 K": [0.039, 0.39, 3.9, 40], "900 K": [0.039, 0.39, 3.9, 39]}, "c": {"300 K": [0.0038, 0.037, 0.32, 1.6], "600 K": [0.0025, 0.025, 0.23, 1.6], "900 K": [0.002, 0.02, 0.19, 1.5]}}, "fermi_level_below_the_valence_band_top_eV": {"300 K": [-0.1, -0.04, 0.04, 0.19], "600 K": [-0.26, -0.14, -0.01, 0.18], "900 K": [-0.44, -0.27, -0.08, 0.16]}, "conductivity_mass_in_electron_masses": {"300 K": [1.0, 1.0, 1.0, 1.0], "600 K": [1.0, 1.0, 1.0, 1.0], "900 K": [1.0, 1.0, 1.1, 1.1]}, "seebeck_mass_in_electron_masses": {"300 K": [1.7, 1.7, 1.9, 2.1], "600 K": [2.0, 2.0, 2.0, 1.9], "900 K": [1.9, 1.9, 1.9, 1.8]}, "highest_power_factor_over_relaxation_time_1e10_W_per_m_K2_s": {"300 K": 13, "600 K": 33, "900 K": 50}, "doping_at_that_power_factor_per_cm3": {"300 K": 5e+20, "600 K": 6e+20, "900 K": 7e+20}, "seebeck_coefficient_at_that_power_factor_microvolt_per_K": {"300 K": 102, "600 K": 148, "900 K": 163}, "gap_of_these_bands_eV": 3.15}, "ground_state": {"method": "r²SCAN", "program": "dft", "energy_above_hull_meV_per_atom": 0, "magnetic_order": "none"}, "notes_on_the_results": {"notes": ["The bands are r²SCAN's, corrected by a fit to HSE06's own levels at 41 k-points. Near the edges the fit misses a point that is left out of it by about 2 meV, on average.", "The bands have a gap of 3.15 eV.", "The sums count the calculated bands' states within 1.2 eV of the band edges, with BoltzTraP2's limit on the Fermi function's argument (fd._FD_XMAX) set to 60. For the second set, our script finds the mean squared velocity at each energy in bins of 0.005 meV, on up to eight randomly shifted k-meshes.", "BoltzTraP2 interpolated the bands from 178 k-points that symmetry leaves distinct, and misses further points near the edges by about 1 meV. The crystal's lattice planes lie up to 12.5 Å apart, so each k-point near a band edge was put on a line of 12 across the zone, at right angles to those planes. As a check, the sums were repeated with lines of half as many, and with a Fourier series that is smoother from one line to the next, each time with other random shifts. That changes the given tables of Seebeck coefficients and conductivities by 5% or less, with a coefficient's size taken as at least 86 μV/K and at most 500.", "The values without an axis are for grains of all orientations side by side. It can conduct under 5% as well along c as it does at best, so the coefficient there is of little use."]}, "run_times": {"this_property": ["r²SCAN+SOC single point with band energies, 3 runs (10 atoms, 98 k-points): from 12 s (bands at 32 k-points) to 31 s (bands at 97 k-points) on 16 vCPUs, summing to 55 s.", "r²SCAN+SOC single point with band energies, 3 runs (10 atoms, 98 k-points): from 13 s (bands at 13 k-points) to 22 s (bands at 10 k-points) on 4 vCPUs (AMD EPYC), summing to 56 s.", "Gaussian-process model of a hybrid's correction to the bands, 3 runs: 1 s each on 4 vCPUs (Intel Xeon), summing to 3 s.", "HSE06+SOC single point with band energies, 2 runs (10 atoms, 50 k-points, light settings): 59 s (bands at 13 k-points) and 70 s (bands at 18 k-points) on 16 vCPUs (AMD EPYC).", "BoltzTraP2, band interpolation and Boltzmann transport, 3 runs (10 atoms, 9 bands): from 21 s (133 irreducible k-points) to 23 s (178 irreducible k-points) on 4 vCPUs (AMD EPYC), summing to 66 s.", "Together these used 57 vCPU-minutes."]}}